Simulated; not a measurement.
{"formula": "Au8InSb2", "space_group": "P-1", "property": "electric field gradients and quadrupole couplings", "method": {"name": "r²SCAN", "program": "dft", "known_error": "These runs use's own PAW data, which differ from the ground state's."}, "notes": ["The gradients are for atoms at rest. Vzz is the tensor's principal value of largest size. A coupling is the size of eQVzz/h, for the isotope's tabulated quadrupole moment Q (Stone, IAEA, INDC(NDS)-0833, 2021). A site's number counts its element's sites in the structure's order.", "Spin–orbit coupling is left out, which can move the gradients at and beside Au, In and Sb. In our tests it moved some heavy elements' by next to nothing, and Bi's in Bi₂Se₃ by over half."], "caution": "Some of these results are doubtful; see the notes after them.", "structure": {"cell": {"a": 5.5, "b": 5.71, "c": 8.149, "alpha": 84.12, "beta": 85.71, "gamma": 64.71}, "sites": [["Au", "2i", 0.0689, 0.1957, 0.6641], ["Au", "2i", 0.1848, 0.6491, 0.6587], ["Au", "2i", 0.3636, 0.9166, 0.3921], ["Au", "2i", 0.3746, 0.2535, 0.9162], ["In", "1a", 0, 0, 0], ["Sb", "2i", 0.3465, 0.371, 0.2306]], "relaxed_in": "r²SCAN", "starting_structure": "a calculated one from the Alexandria database"}, "values": {"sites": {"Au1": {"Vzz_1e21_V_per_m2": 11.7, "asymmetry": 0.83, "Vzz_axis": "at 79° to its shortest bond (to Sb)", "isotope": "197Au", "quadrupole_coupling_size_MHz": 155, "highest_NQR_line_MHz": 86.1}, "Au2": {"Vzz_1e21_V_per_m2": 15.9, "asymmetry": 0.63, "Vzz_axis": "at 90° to its shortest bond (to Sb)", "isotope": "197Au", "quadrupole_coupling_size_MHz": 210, "highest_NQR_line_MHz": 112}, "Au3": {"Vzz_1e21_V_per_m2": -11.5, "asymmetry": 0.62, "Vzz_axis": "at 64° to its shortest bond (to Sb)", "isotope": "197Au", "quadrupole_coupling_size_MHz": 153, "highest_NQR_line_MHz": 81.1}, "Au4": {"Vzz_1e21_V_per_m2": -19.2, "asymmetry": 0.76, "Vzz_axis": "at 21° to its shortest bond (to Sb)", "isotope": "197Au", "quadrupole_coupling_size_MHz": 254, "highest_NQR_line_MHz": 139}, "In": {"Vzz_1e21_V_per_m2": -14.5, "asymmetry": 0.92, "isotope": "115In", "quadrupole_coupling_size_MHz": 271, "highest_NQR_line_MHz": 41.9}, "Sb": {"Vzz_1e21_V_per_m2": -7.06, "asymmetry": 0.3, "isotope": "121Sb", "quadrupole_coupling_size_MHz": 92.7, "highest_NQR_line_MHz": 27.3}}}, "ground_state": {"method": "r²SCAN", "program": "dft", "energy_above_hull_meV_per_atom": 64, "magnetic_order": "none"}, "notes_on_the_results": {"notes": ["By Löwdin's projections in the DFT code, Au1's d orbitals hold 9.71 electrons, and dxy + dx²−y² − (dxz + dyz)/2 − dz² is −0.03, with z along the axis of Vzz; Au2's d orbitals hold 9.73 electrons, and dxy + dx²−y² − (dxz + dyz)/2 − dz² is −0.06, with z along the axis of Vzz; Au4's d orbitals hold 9.72 electrons, and dxy + dx²−y² − (dxz + dyz)/2 − dz² is +0.05, with z along the axis of Vzz. These counts move charge from anions to cations, so they compare only between sites with like neighbours, and to about 0.03 electron. A positive imbalance makes Vzz more positive, but uneven p orbitals, which aren't counted, often outweigh it.", "The gradient at Au1, Au2, Au3 and Au4 is less sure than the known error says. Those of linear gold(I) were 11 to 38% too small, and those of square-planar gold(III) up to 1.9 mm/s off, most of all where the measured one is near zero.", "At In and Sb, a coarser mesh of k-points may change the gradient by up to a quarter, or by 0.04 × 10²¹ V/m² where it is small.", "Where the asymmetry is near 1, Vzz's sign and axis say little."]}, "run_times": {"this_property": ["r²SCAN single point with electric field gradients (11 atoms, 864 k-points): 99 s on 16 vCPUs (Intel Xeon).", "r²SCAN single point with electric field gradients on a coarser k-mesh as a check (11 atoms, 384 k-points): 1.7 min on 4 vCPUs (Intel Xeon).", "r²SCAN single point (11 atoms, 378 k-points): 19 s on 16 vCPUs (AMD EPYC).", "Together these used 38 vCPU-minutes."]}}